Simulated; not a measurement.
{"formula": "BiGaO3", "space_group": "R3c", "property": "refractive index and optical absorption", "method": {"name": "r²SCAN by independent particles, moved to HSE06's gap, without excitons, local fields, phonons or spin–orbit coupling", "program": "dft", "known_error": "In our tests on 54 crystals with direct gaps over 1.2 eV, it missed the refractive index measured below the gap by 3% on average, while Abbe numbers were about a quarter too high, and absorption near the edge was often only half the measured."}, "notes": ["The onsets share the error of HSE06's gap. In our tests on 56 compounds of Tl, Pb or Bi, HSE06 without spin–orbit coupling missed the measured gap by 0.5 eV on average, and was usually too wide.", "Coordinates of k are in the reciprocal axes of the conventional cell.", "The remaining notes are on the crystal's structure and ground state.", "With spin–orbit coupling a gap in r²SCAN is usually too narrow, so it needn't be nearer the real one than the gap without."], "caution": "Some of these results are doubtful; see the notes after them.", "values": {"refractive_index_at_long_wavelengths": 2.3, "electronic_permittivity": 5.27, "refractive_index_at_589_nm": 2.37, "refractive_index_at_589_nm_by_polarisation": {"across c": 2.39, "along c": 2.33}, "birefringence_at_long_wavelengths": 0.045, "birefringence_at_589_nm": 0.057, "abbe_number": 24, "onset_of_direct_absorption_at_1_per_μm_eV": 4.47, "onset_above_band_gap_eV": 0.16, "onset_of_direct_absorption_at_10_per_μm_eV": 4.61, "direct_absorption_at_589_nm_per_μm": 0, "efficiency_of_an_ideal_solar_cell_0.5_μm_thick_by_direct_absorption_percent": 0.0}, "structure": {"cell": {"a": 5.528, "c": 13.744}, "sites": [["Bi", "6a", 0, 0, 0], ["Ga", "6a", 0, 0, 0.2228], ["O", "18b", 0.1174, 0.3508, 0.2878]], "relaxed_in": "r²SCAN", "starting_structure": "a calculated one from the Materials Project"}, "ground_state": {"method": "r²SCAN", "program": "dft", "energy_above_hull_meV_per_atom": 51, "magnetic_order": "none"}, "notes_on_the_results": {"notes": ["Every transition is moved up by 0.67 eV, which makes the least direct gap 4.47 eV, as in HSE06. The band gap in HSE06 is 4.30 eV, and without phonons nothing is absorbed between the two.", "The transition across r²SCAN's least direct gap, at the zone-boundary point k = (0, 0.5, 1), is allowed: its Kane energy 2|p|²/m is 2.34 eV, as a mean over polarisations (2.6 across c and 1.8 along c).", "Up to 11 eV, the mean ε₂, smoothed, has peaks of 7.4 at 5.3 eV and 9.2 at 6.5 eV.", "Spin–orbit coupling, which is left out, narrows the least direct gap by 0.43 eV, and may move the onsets by as much.", "The remaining notes are on the crystal's structure and ground state.", "Another structure of this formula, a measured one (COD 4002370) in space group Pcca, lies 35 meV per atom below the crystal.", "Without spin–orbit coupling, a wide gap in r²SCAN of an oxide of Bi is typically within about 10% of the measured edge of absorption."]}, "run_times": {"this_property": ["HSE06 single point with band energies (10 atoms, 50 k-points, bands at 3 k-points): 15 s on 16 vCPUs (AMD EPYC).", "r²SCAN single point with independent-particle optics, 2 runs (10 atoms, 5×5×5 k-mesh): 12 s (1 k-point for the optics, 17 empty bands) and 4.7 min (28 empty bands) on 4 vCPUs (AMD EPYC).", "Together these used 23 vCPU-minutes."]}}